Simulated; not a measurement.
{"formula": "AuNp(PO4)2", "space_group": "P-1", "property": "magnetic ground state among collinear orders", "method": {"name": "r²SCAN+U (U = 1 eV on Np)", "program": "dft", "known_error": "Our tests don't give its error for the magnetic order of a compound of Np or Pu, and it can choose the wrong order, or give one to a crystal that really has none."}, "notes": ["The moments are spins alone, and a site's is that within a sphere whose radius is about 0.4 of its atom's shortest bond.", "A label such as O4 counts that element's sites, in the structure's order.", "The values with spin–orbit coupling rest on a further run, with no atom moved and the spins started along c. All the others leave it out. A small change in an actinide's spin doesn't show that the coupling matters little.", "The moments on neptunium are the spins alone, without the orbital moment, which opposes the spin and is usually as large or larger. The real moments on neptunium, and their order, may be quite different, or they may vanish.", "The ground state's two gaps alone don't show whether spin–orbit coupling has inverted the bands.", "With spin–orbit coupling a gap in r²SCAN+U is usually too narrow, unless the bands are inverted, so it needn't be nearer the real one than the gap without."], "caution": "Some of these results are doubtful; see the notes after them.", "values": {"magnetic_order": "ferromagnetic", "kind_of_order_is_decided_in_this_method": false, "net_moment_μB_per_formula_unit": 2.0, "magnetisation_T": 0.11, "site_moments_μB": {"Np": 1.92, "O4": -0.05}, "with_spin_orbit": {"sizes_of_spin_moments_μB": {"Np": 1.78}, "net_spin_moment_μB_per_formula_unit": 1.88}, "without_it_on_the_same_k_points": {"sizes_of_spin_moments_μB": {"Np": 1.92}, "net_spin_moment_μB_per_formula_unit": 2.0}, "list_of_orders": [{"order": "parallel spins", "energy_meV_per_magnetic_atom": 0}, {"order": "spins opposed in none of the Np–Np pairs at 5.30 Å, none at 5.50 Å and all at 8.44 Å", "energy_meV_per_magnetic_atom": 0.0}, {"order": "spins opposed in all of the Np–Np pairs at 5.30 Å, none at 5.50 Å and none at 8.44 Å", "energy_meV_per_magnetic_atom": 0.5}, {"order": "spins opposed in all of the Np–Np pairs at 5.30 Å, none at 5.50 Å and all at 8.44 Å", "energy_meV_per_magnetic_atom": 0.7}]}, "structure": {"cell": {"a": 5.298, "b": 5.5, "c": 8.443, "alpha": 76.37, "beta": 76.74, "gamma": 62.24}, "sites": [["Au", "1a", 0, 0, 0], ["Np", "1b", 0, 0, 0.5], ["P", "2i", 0.2979, 0.299, 0.7081], ["O", "2i", 0.1757, 0.2589, 0.8864], ["O", "2i", 0.1815, 0.2052, 0.5927], ["O", "2i", 0.2302, 0.6079, 0.6491], ["O", "2i", 0.3686, 0.8706, 0.3158]], "relaxed_in": "r²SCAN+U (U = 1 eV on Np)", "starting_structure": "a calculated one from the Alexandria database"}, "ground_state": {"method": "r²SCAN+U", "program": "dft", "energy_above_hull_meV_per_atom": 102}, "notes_on_the_results": {"notes": ["By their coarse meshes of k-points, the list's energies can be several meV off.", "The lowest orders that were compared lie within 1 meV per magnetic atom of each other, so in this method the crystal would order only below about 10 K, if at all, unless other pairs of spins couple more strongly.", "The crystal's relaxation began in space group C2/m with 12 atoms in the primitive cell, and didn't keep that symmetry.", "The magnetic order is undecided, since the lowest states are too close to rank with confidence. One of them has opposed spins and no net moment, and the values are for another.", "This is the lowest state found from nine collinear starts. The list's distances and energies, per Np, are from rougher runs with fewer k-points, on the structure relaxed from parallel spins. With the full k-points, and relaxed only where that promised a gain, the best other state lies 0.2 meV per Np higher. In the rougher runs, an opposed order at +0.7 meV per Np has a gap in r²SCAN+U that is 0.13 eV wider than parallel spins'. The list leaves out further states, from +0.7 up.", "The electrons with a U may settle in several states, and this is the lowest that a search found in this cell. The orbitals with a U have less symmetry than the starting structure, and the atoms were free to follow. An order of f orbitals can distort a crystal far more here than it really does."]}}